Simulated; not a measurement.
{"formula": "Zn(BF4)2", "space_group": "C2/m", "property": "effective masses", "method": {"name": "r²SCAN+rVV10 without spin–orbit coupling or phonons, as the bare bands' conductivity masses, averaged over each edge's carriers at 300 K", "program": "The DFT code and BoltzTraP2 26.3.1", "known_error": "We have no test on bands as narrow as its holes', whose masses depend strongly on the functional, and whose real carriers often hop as small polarons, while in our tests the electrons' masses of 12 semiconductors were 8% off HSE06's."}, "notes": ["A carrier's mass is the harmonic mean over directions.", "The distance to the next band is the least at one k-point, among the states within 0.1 eV of the edge.", "The remaining notes are on the crystal's structure and ground state.", "The gap of a halide in r²SCAN+rVV10 is typically 25 to 35% too narrow, by our tests."], "caution": "The crystal's structure or ground state is in some doubt; see the notes after the results.", "values": {"electron_mass_mₑ": 0.82, "electron_masses_by_direction_mₑ": {"at 13° from c": 0.69, "at 13° from the normal to the bc plane": 0.82, "along b": 1.0}, "electron_density_of_states_mass_mₑ": 0.82, "effective_density_of_conduction_states_at_300_K_per_cm3": 1.8e+19, "conduction_bottom_at": "Γ", "distance_to_the_next_conduction_band_eV": 4.47, "hole_mass_mₑ": 13, "hole_masses_by_direction_mₑ": {"at 12° from [10−1]": 6.0, "at 25° from [101]": 30, "along b": 33}, "hole_density_of_states_mass_mₑ": 18, "effective_density_of_valence_states_at_300_K_per_cm3": 1.9e+21, "valence_top_at": "Γ", "distance_to_the_next_valence_band_eV": 0.0}, "structure": {"cell": {"a": 9.294, "b": 5.84, "c": 4.668, "beta": 101.31}, "sites": [["Zn", "2a", 0, 0, 0], ["B", "4i", 0.1982, 0, 0.6658], ["F", "4i", 0.1616, 0, 0.3547], ["F", "4i", 0.3445, 0, 0.7566], ["F", "8j", 0.127, 0.1904, 0.7709]], "relaxed_in": "r²SCAN+rVV10", "starting_structure": "a calculated one from the Alexandria database"}, "ground_state": {"method": "r²SCAN+rVV10", "program": "dft", "energy_above_hull_meV_per_atom": 42, "magnetic_order": "none"}, "notes_on_the_results": {"notes": ["The remaining notes are on the crystal's structure and ground state.", "The crystal lies 42 meV per atom above another structure of this formula, one from our own calculations in space group P-3."]}, "run_times": {"this_property": ["r²SCAN+rVV10 single point with band energies, 5 runs (11 atoms, 72 k-points): from 6 s (bands at 294 k-points) to 7 s (bands at 320 k-points) on 16 vCPUs (AMD EPYC), summing to 33 s.", "BoltzTraP2, band interpolation and Boltzmann transport (11 atoms, 6 bands, 558 irreducible k-points): 11 s on 4 vCPUs (AMD EPYC).", "Together these used 9.5 vCPU-minutes."]}}